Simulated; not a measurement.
{"formula": "Pb3MgNb2O9", "space_group": "Cm", "property": "effective masses", "method": {"name": "r²SCAN without spin–orbit coupling or phonons, as the bare bands' conductivity masses, averaged over each edge's carriers at 300 K", "program": "The DFT code and BoltzTraP2 26.3.1", "known_error": "In our tests against HSE06 with spin–orbit coupling, r²SCAN's mean masses were 8% off for the electrons of 12 semiconductors and 13% off for the holes of nine, which were mostly too light."}, "notes": ["A carrier's mass is the harmonic mean over directions.", "The distance to the next band is the least at one k-point, among the states within 0.1 eV of the edge.", "Spin–orbit coupling on its heavy atoms can change the masses markedly.", "Coordinates of k are in the reciprocal axes of the conventional cell.", "The remaining notes are on the crystal's structure and ground state.", "The gap in r²SCAN is typically 20 to 30% too narrow, by our tests."], "structure": {"cell": {"a": 5.682, "b": 17.074, "c": 4.186, "beta": 90.5}, "sites": [["Pb", "2a", 0, 0, 0], ["Pb", "4b", 0.0498, 0.3554, 0.9903], ["Mg", "2a", 0.5464, 0, 0.4427], ["Nb", "4b", 0.0597, 0.1691, 0.4614], ["O", "2a", 0.5858, 0, 0.9249], ["O", "4b", 0.0566, 0.1676, 0.9012], ["O", "4b", 0.2919, 0.2544, 0.3874], ["O", "4b", 0.311, 0.0929, 0.3991], ["O", "4b", 0.3245, 0.414, 0.3852]], "relaxed_in": "r²SCAN", "starting_structure": "a calculated one from the Materials Project"}, "values": {"electron_mass_mₑ": 1.2, "electron_masses_by_direction_mₑ": {"along a": 0.52, "along b": 1.9, "along c": 16}, "electron_density_of_states_mass_mₑ": 2.6, "effective_density_of_conduction_states_at_300_K_per_cm3": 1e+20, "conduction_bottom_at": "zone-boundary point k = (0, 0, 0.5)", "distance_to_the_next_conduction_band_eV": 0.48, "hole_mass_mₑ": 0.75, "hole_masses_by_direction_mₑ": {"along a": 0.57, "along b": 0.62, "along c": 1.6}, "hole_density_of_states_mass_mₑ": 1.3, "effective_density_of_valence_states_at_300_K_per_cm3": 3.7e+19, "valence_top_at": "zone-boundary point k = (0.5, 0.5, 0)", "distance_to_the_next_valence_band_eV": 0.16}, "ground_state": {"method": "r²SCAN", "program": "dft", "energy_above_hull_meV_per_atom": 16, "magnetic_order": "none"}, "run_times": {"this_property": ["r²SCAN single point with band energies, 5 runs (15 atoms, 48 k-points): from 15 s (bands at 84 k-points) to 44 s (bands at 320 k-points) on 16 vCPUs (Intel Xeon), summing to 2.4 min.", "BoltzTraP2, band interpolation and Boltzmann transport (15 atoms, 3 bands, 604 irreducible k-points): 5 s on 4 vCPUs (AMD EPYC).", "Together these used 39 vCPU-minutes."]}}